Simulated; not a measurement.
{"formula": "KBH4", "space_group": "P4_2/nmc", "property": "formation and cohesive energy", "units": {"formation energy": "eV per atom", "cohesive energy": "eV per atom"}, "notes": ["The measured volume is a single paper's, mostly at room temperature, and other papers' can differ from it by 1 or 2%.", "These energies are for 0 K, without zero-point motion, and without spin–orbit coupling unless their method names it.", "The starting structure is a measured one, of the deuterated compound, from the Crystallography Open Database, with 12 atoms in the primitive cell.", "At room temperature it is cubic, with its BH₄ ions oriented at random. This is the ordered tetragonal form that it takes when cold.", "A method without structure_from relaxed the crystal itself. Its time sums all of its runs on this crystal, with any search of magnetic orders. A method with structure_from starts from that ground state, whose runs its time leaves out, and so does one with relaxed_again_from, which then relaxes the crystal by its own method. Runs on elements and free atoms, which many crystals share, are mostly left out too. Machines differ, so like runs' times can differ severalfold. K-points are counted before symmetry."], "calculated": {"learned potentials": [{"method": "MACE-MPA-0 (a learned potential that was trained on PBE), at its own relaxed structure and not DFT's", "program": "UPET 0.3.1; MACE 0.3.16; ASE 3.30", "values": {"formation energy": -0.387}, "vCPU_hours": 0.52, "longest_run": "The learned potentials MACE-MPA-0, PET-MAD, PET-OMat and PET-OMATPES, relaxation in each (24 atoms): 87 s on 4 vCPUs (AMD EPYC)", "time_is_shared_with": ["PET-MAD", "PET-OMATPES", "PET-OMat"]}, {"method": "PET-MAD (a learned potential that was trained on r²SCAN), at its own relaxed structure and not DFT's", "program": "UPET 0.3.1; MACE 0.3.16; ASE 3.30", "values": {"formation energy": -0.465}, "vCPU_hours": 0.52, "longest_run": "The learned potentials MACE-MPA-0, PET-MAD, PET-OMat and PET-OMATPES, relaxation in each (24 atoms): 87 s on 4 vCPUs (AMD EPYC)", "time_is_shared_with": ["PET-OMATPES", "PET-OMat", "MACE-MPA-0"]}, {"method": "PET-OMat (a learned potential that was trained on PBE), at its own relaxed structure and not DFT's", "program": "UPET 0.3.1; MACE 0.3.16; ASE 3.30", "values": {"formation energy": -0.39}, "vCPU_hours": 0.52, "longest_run": "The learned potentials MACE-MPA-0, PET-MAD, PET-OMat and PET-OMATPES, relaxation in each (24 atoms): 87 s on 4 vCPUs (AMD EPYC)", "time_is_shared_with": ["PET-MAD", "PET-OMATPES", "MACE-MPA-0"]}, {"method": "PET-OMATPES (a learned potential that was trained on r²SCAN), at its own relaxed structure and not DFT's", "program": "UPET 0.3.1; MACE 0.3.16; ASE 3.30", "values": {"formation energy": -0.469}, "vCPU_hours": 0.52, "longest_run": "The learned potentials MACE-MPA-0, PET-MAD, PET-OMat and PET-OMATPES, relaxation in each (24 atoms): 87 s on 4 vCPUs (AMD EPYC)", "time_is_shared_with": ["PET-MAD", "PET-OMat", "MACE-MPA-0"]}], "the local density approximation": [{"method": "LDA", "program": "our DFT code", "notes": ["Its PAW files were made for PBE, and in tests two programs' LDA formation energies typically differed by 0.01 eV per atom, and by 0.02 in oxides."], "values": {"formation energy": -0.476}, "volume_above_measured_percent": -10.9, "vCPU_hours": 0.022, "longest_run": "Our DFT code, LDA relaxation (12 atoms, 64 k-points, 6 steps): 4 s on 4 vCPUs (AMD EPYC)"}], "GGAs": [{"method": "AM05", "program": "VASP 6.6.1", "notes": ["H₂ and N₂ may have been run in smaller boxes in this functional, which moves their energies by about 4 and 3 meV per atom."], "values": {"formation energy": -0.352}, "volume_above_measured_percent": 3.4}, {"method": "BLYP", "program": "our DFT code", "values": {"formation energy": -0.456}, "volume_above_measured_percent": 9.4, "vCPU_hours": 0.024, "longest_run": "Our DFT code, BLYP relaxation (12 atoms, 64 k-points, 6 steps): 4 s on 4 vCPUs (AMD EPYC)"}, {"method": "PBE", "program": "VASP 6.6.1", "values": {"formation energy": -0.4}, "volume_above_measured_percent": 4.4}, {"method": "PBE", "program": "our DFT code", "values": {"formation energy": -0.399}, "volume_above_measured_percent": 4.5, "vCPU_hours": 0.023, "longest_run": "Our DFT code, PBE relaxation (12 atoms, 64 k-points, 6 steps): 4 s on 4 vCPUs (AMD EPYC)"}, {"method": "PBEsol", "program": "our DFT code", "values": {"formation energy": -0.402}, "volume_above_measured_percent": -2.8, "vCPU_hours": 0.022, "longest_run": "Our DFT code, PBEsol relaxation (12 atoms, 64 k-points, 6 steps): 4 s on 4 vCPUs (AMD EPYC)"}, {"method": "PBEsol", "program": "VASP 6.6.1", "values": {"formation energy": -0.403}, "volume_above_measured_percent": -2.9}, {"method": "revPBE", "program": "our DFT code", "values": {"formation energy": -0.363}, "volume_above_measured_percent": 14.9, "vCPU_hours": 0.027, "longest_run": "Our DFT code, revPBE relaxation (12 atoms, 64 k-points, 7 steps): 5 s on 4 vCPUs (AMD EPYC)"}, {"method": "RPBE", "program": "our DFT code", "values": {"formation energy": -0.371}, "volume_above_measured_percent": 16.6, "vCPU_hours": 0.027, "longest_run": "Our DFT code, RPBE relaxation (12 atoms, 64 k-points, 7 steps): 5 s on 4 vCPUs (AMD EPYC)"}], "GGAs with dispersion forces": [{"method": "BEEF-vdW", "program": "VASP 6.6.1", "values": {"formation energy": -0.407}, "volume_above_measured_percent": 7.7}, {"method": "optB86b-vdW", "program": "VASP 6.6.1", "values": {"formation energy": -0.428}, "volume_above_measured_percent": -2.1}, {"method": "optB88-vdW", "program": "VASP 6.6.1", "values": {"formation energy": -0.464}, "volume_above_measured_percent": -2.6}, {"method": "PBE+D3", "program": "our DFT code", "values": {"formation energy": -0.429}, "volume_above_measured_percent": -2.7, "vCPU_hours": 0.022, "longest_run": "Our DFT code, PBE+D3 relaxation (12 atoms, 64 k-points, 6 steps): 4 s on 4 vCPUs (AMD EPYC)"}, {"method": "rev-vdW-DF2", "program": "VASP 6.6.1", "values": {"formation energy": -0.415}, "volume_above_measured_percent": -1.9}, {"method": "revPBE+D3", "program": "our DFT code", "values": {"formation energy": -0.413}, "volume_above_measured_percent": -0.7, "vCPU_hours": 0.024, "longest_run": "Our DFT code, revPBE+D3 relaxation (12 atoms, 64 k-points, 5 steps): 4 s on 4 vCPUs (AMD EPYC)"}, {"method": "rVV10", "program": "VASP 6.6.1", "values": {"formation energy": -0.451}, "volume_above_measured_percent": -3.4}, {"method": "vdW-DF-cx", "program": "VASP 6.6.1", "values": {"formation energy": -0.4}, "volume_above_measured_percent": 0.4}, {"method": "vdW-DF2", "program": "VASP 6.6.1", "values": {"formation energy": -0.507}, "volume_above_measured_percent": 1.5}, {"method": "vdW-DF3-opt2", "program": "VASP 6.6.1", "values": {"formation energy": -0.426}, "volume_above_measured_percent": -4.0}, {"method": "BEEF-vdW, with its ensemble's spread", "program": "VASP 6.6.1", "relaxed_again_from": "r²SCAN", "uncertainty_of_the_calculation": {"formation energy": 0.1}, "values": {"formation energy": -0.407}}], "meta-GGAs": [{"method": "LAK", "program": "VASP 6.6.1", "values": {"formation energy": -0.499}, "volume_above_measured_percent": -3.2}, {"method": "MS2", "program": "VASP 6.6.1", "values": {"formation energy": -0.484}, "volume_above_measured_percent": -0.4}, {"method": "revTPSS", "program": "VASP 6.6.1", "notes": ["In our tests this functional took one or more elements, which it isn't run on, to energies that seem too low by over 0.1 eV per atom. A compound could do the same."], "values": {"formation energy": -0.415}, "volume_above_measured_percent": 2.0}, {"method": "r²SCAN", "program": "our DFT code", "values": {"formation energy": -0.455, "cohesive energy": 3.19}, "volume_above_measured_percent": -0.6, "vCPU_hours": 0.024, "longest_run": "Our DFT code, r²SCAN single point (12 atoms, 64 k-points, spin-polarised): 4 s on 4 vCPUs (AMD EPYC)"}, {"method": "r²SCAN", "program": "VASP 6.6.1", "values": {"formation energy": -0.456, "cohesive energy": 3.18}, "volume_above_measured_percent": -0.5}, {"method": "r²SCAN", "program": "ABINIT 10.8.3", "values": {"formation energy": -0.453}, "volume_above_measured_percent": 0.0}, {"method": "r²SCAN+D3", "program": "our DFT code", "values": {"formation energy": -0.47}, "volume_above_measured_percent": -3.6, "vCPU_hours": 0.027, "longest_run": "Our DFT code, r²SCAN+D3 relaxation (12 atoms, 64 k-points, 6 steps): 5 s on 4 vCPUs (AMD EPYC)"}, {"method": "r²SCAN+D4", "program": "our DFT code", "values": {"formation energy": -0.46}, "volume_above_measured_percent": -2.3, "vCPU_hours": 0.026, "longest_run": "Our DFT code, r²SCAN+D4 relaxation (12 atoms, 64 k-points, 5 steps): 5 s on 4 vCPUs (AMD EPYC)"}, {"method": "r²SCAN+rVV10", "program": "our DFT code", "values": {"formation energy": -0.461, "cohesive energy": 3.22}, "volume_above_measured_percent": -3.3, "vCPU_hours": 0.026, "longest_run": "Our DFT code, r²SCAN+rVV10 relaxation (12 atoms, 64 k-points, 6 steps): 5 s on 4 vCPUs (AMD EPYC)"}, {"method": "SCAN", "program": "VASP 6.6.1", "values": {"formation energy": -0.47}, "volume_above_measured_percent": -2.2}], "hybrid functionals": [{"method": "B3LYP", "program": "our DFT code", "values": {"formation energy": -0.484}, "volume_above_measured_percent": 5.2, "vCPU_hours": 0.34, "longest_run": "Our DFT code, B3LYP relaxation (12 atoms, 32 k-points, 5 steps): 45 s on 16 vCPUs (Intel Xeon)"}, {"method": "HSE06", "program": "our DFT code", "values": {"formation energy": -0.421}, "volume_above_measured_percent": 2.5, "vCPU_hours": 0.19, "longest_run": "Our DFT code, HSE06 relaxation (12 atoms, 32 k-points, 6 steps): 29 s on 16 vCPUs (Intel Xeon)"}, {"method": "HSE06", "program": "VASP 6.6.1", "values": {"formation energy": -0.422}, "volume_above_measured_percent": 2.5}, {"method": "HSE06+D3", "program": "our DFT code", "values": {"formation energy": -0.453}, "volume_above_measured_percent": -5.3, "vCPU_hours": 0.23, "longest_run": "Our DFT code, HSE06+D3 relaxation (12 atoms, 32 k-points, 6 steps): 29 s on 16 vCPUs (Intel Xeon)"}, {"method": "HSEsol", "program": "our DFT code", "values": {"formation energy": -0.429}, "volume_above_measured_percent": -2.9, "vCPU_hours": 0.15, "longest_run": "Our DFT code, HSEsol relaxation (12 atoms, 32 k-points, 3 steps): 14 s on 16 vCPUs (AMD EPYC)"}, {"method": "PBE0", "program": "our DFT code", "values": {"formation energy": -0.424}, "volume_above_measured_percent": 2.4, "vCPU_hours": 0.11, "longest_run": "Our DFT code, PBE0 relaxation (12 atoms, 32 k-points, 6 steps): 11 s on 16 vCPUs (AMD EPYC)"}, {"method": "r²SCAN0", "program": "our DFT code", "values": {"formation energy": -0.464}, "volume_above_measured_percent": -0.9, "vCPU_hours": 0.14, "longest_run": "Our DFT code, r²SCAN0 relaxation (12 atoms, 32 k-points, 4 steps): 16 s on 16 vCPUs (Intel Xeon)"}, {"method": "r²SCANh", "program": "our DFT code", "values": {"formation energy": -0.458}, "volume_above_measured_percent": -0.7, "vCPU_hours": 0.14, "longest_run": "Our DFT code, r²SCANh single point with band energies (12 atoms, 32 k-points, bands at 2 k-points): 15 s on 16 vCPUs (Intel Xeon)"}], "the RPA": [{"method": "RPA", "program": "VASP 6.6.1", "structure_from": "r²SCAN", "uncertainty_of_the_calculation": {"formation energy": 0.03}, "notes": ["The RPA's orbitals, r²SCAN's and not PBEsol's, were chosen here partly because they matched measured energies and volumes slightly better, in tests that may have included this crystal."], "values": {"formation energy": -0.44}}], "quantum Monte Carlo and coupled clusters": [{"method": "AFQMC", "program": "Our DFT code; VASP 6.6.1", "structure_from": "r²SCAN", "uncertainty_of_the_calculation": {"cohesive energy": 0.06}, "notes": ["Our DFT code calculated the energy by auxiliary-field quantum Monte Carlo (AFQMC) for the structure that r²SCAN relaxed, in a supercell of 24 atoms at one k-point, with a basis made from PBEsol's orbitals. VASP carried it to the infinite crystal by the random-phase approximation (RPA) on Hartree–Fock orbitals."], "values": {"cohesive energy": 3.16}}, {"method": "diffusion Monte Carlo", "program": "QMCPACK 4.4.0; Quantum ESPRESSO 7.5", "structure_from": "r²SCAN", "uncertainty_of_the_calculation": {"cohesive energy": 0.07}, "values": {"cohesive energy": 3.21}}]}, "without_a_value": [{"methods": ["r²SCAN-L in VASP"], "why": "Our set-up doesn't run it."}, {"methods": ["OFR2 in VASP"], "why": "Our set-up doesn't run it."}]}